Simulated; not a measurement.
{"material": "amorphous Mo₆₂B₃₈", "nominal_atomic_percent": {"B": 38.0, "Mo": 62.0}, "how_its_cells_were_made": "The learned potential PET-MAD-S 1.6 cooled 6 melts of about 100 atoms (starting temperature 3500 to 3900 K) at 95 to 110 K/ps, with its pressure corrected to DFT's, to 45% of their starting temperature, and then to 300 K in a few ps. VASP, in r²SCAN at one k-point, without spin, then relaxed each glass's atoms and volume at 0 K. So fast a quench leaves more disorder than a real glass has, and the composition may really crystallise or unmix.", "cell": "Number 5 of 6. One cell's values scatter about the glass's.", "atoms_in_the_cell": {"B": 38, "Mo": 62}, "structure": {"method": "A learned potential's quench, relaxed in r²SCAN by VASP.", "cubic_cell_side_angstrom": 10.673, "positions_angstrom": {"B": [[8.05, 5.01, 9.95], [6.1, 8.88, 1.93], [4.27, 1.36, 9.85], [5.92, 5.34, 7.11], [7.3, 4.84, 3.31], [6.7, 2.21, 10.58], [5.7, 1.98, 5.92], [4.1, 2.06, 4.86], [4.38, 8.4, 8.91], [2.73, 5.96, 9.64], [2.16, 9.97, 7.51], [6.18, 0.39, 6.54], [4.3, 1.43, 3.03], [8.61, 7.06, 5.81], [10.05, 7.37, 8.72], [7.88, 7.62, 4.26], [9.8, 9.64, 2.55], [1.38, 2.8, 2.08], [3.36, 9.18, 4.26], [2.27, 4.97, 0.23], [1.29, 0.32, 10.39], [2.05, 9.96, 0.96], [6.04, 0.93, 2.74], [7.52, 0.67, 9.81], [8.36, 3.52, 3.12], [5.77, 7.15, 6.71], [0.69, 7.0, 4.02], [6.59, 6.03, 10.51], [9.6, 2.45, 7.62], [8.82, 5.38, 6.32], [6.06, 8.14, 8.14], [2.71, 3.68, 1.19], [4.86, 7.54, 1.92], [1.18, 7.3, 1.52], [1.08, 10.16, 8.82], [9.28, 1.96, 5.93], [0.58, 2.97, 8.02], [9.75, 2.19, 0.55]], "Mo": [[5.12, 0.01, 4.62], [1.14, 5.15, 2.18], [8.43, 2.85, 9.55], [1.96, 4.79, 7.85], [7.63, 1.23, 4.74], [7.07, 6.84, 2.21], [2.23, 1.59, 8.74], [0.82, 3.22, 10.41], [8.23, 9.09, 8.98], [6.78, 5.87, 5.18], [1.73, 5.25, 4.92], [5.0, 2.82, 1.21], [0.27, 8.89, 10.58], [8.0, 1.7, 1.78], [10.48, 2.88, 3.69], [7.57, 3.57, 6.75], [5.74, 10.22, 8.62], [10.43, 3.84, 6.07], [5.8, 2.01, 8.28], [7.65, 9.71, 3.34], [8.2, 9.56, 0.84], [3.22, 10.0, 9.71], [4.47, 3.82, 6.5], [6.12, 4.28, 9.16], [8.23, 0.71, 7.47], [7.15, 8.92, 6.21], [3.85, 6.31, 5.92], [9.57, 4.36, 1.2], [6.03, 2.96, 3.83], [2.99, 7.75, 0.4], [9.95, 0.68, 9.51], [1.66, 8.98, 5.59], [5.46, 8.1, 4.1], [9.8, 4.88, 8.51], [10.15, 0.34, 4.36], [3.16, 3.46, 3.41], [9.39, 5.57, 4.04], [9.78, 7.38, 2.18], [2.88, 1.4, 1.06], [4.0, 9.7, 2.15], [3.73, 0.75, 6.71], [2.16, 2.79, 5.95], [4.19, 8.81, 6.73], [10.2, 9.21, 7.32], [8.65, 6.96, 10.55], [4.57, 6.32, 8.57], [0.62, 6.19, 10.32], [1.89, 7.78, 8.4], [9.83, 8.53, 4.69], [5.75, 0.22, 0.52], [4.49, 5.55, 0.75], [3.6, 3.63, 9.6], [7.68, 6.53, 7.92], [0.55, 0.91, 6.74], [5.86, 8.09, 10.55], [2.95, 7.09, 3.19], [5.02, 5.38, 3.26], [2.32, 0.68, 4.04], [0.07, 6.6, 6.49], [7.03, 4.23, 1.2], [0.25, 0.79, 1.68], [1.3, 9.09, 2.85]]}}, "density": {"method": "The volume that VASP's r²SCAN gave after the learned potential's quench.", "known_error": "Against 31 measured amorphous metals it was 3% high on average, and its root-mean-square error in a change was 9%.", "g_per_cm3": 8.69}, "resistivity": {"method": "Calculated by the Kubo–Greenwood formula, in r²SCAN without spin, by our plane-wave PAW DFT code, at 500 eV on a shifted 3×3×3 mesh. The formula's delta function is broadened to a half-width of 0.1 eV at 1/e of its height. The conductivity is averaged over the axes. The structure is VASP's relaxed one, with no thermal motion, so the temperature enters only by the Fermi function. Spin–orbit coupling, localisation beyond the cell, and a real sample's impurities, voids and surfaces are left out.", "known_error": "It narrowly missed our bar on 93 measured amorphous metals with under 40% of Mn, Fe and Co. It was about 10% low on average, and the root-mean-square error of the logarithm was 26% (32% among films), against 53% for one constant. By a split made afterwards, the 71 that are based on transition metals give 21% against 28%, with 83% of clearly different pairs in the right order, where our bar is 85%. All ten that measure over 300 µΩ cm came out at 0.4 to 0.7 of that. Only one of the 93 held nitrogen, and none was a boride or phosphide of an early transition metal.", "cautions": ["Some of these results are doubtful; see the notes after them."], "at_300_k_microohm_cm": 154.0, "at_other_broadenings_microohm_cm": {"0.05 eV": 176.0, "0.2 eV": 142.0, "0.4 eV": 134.0}, "notes_on_the_results": {"cautions": ["In this cell, the program found no broadening at which the conductivity is level at 300 K.", "Among the checked alloys that were calculated at 100 to 200 µΩ cm, one constant did as well as this method (22%), so a small difference from another such alloy may not be real."]}}, "density_of_states": {"method": "Our sums over the same levels, in r²SCAN without spin, by our plane-wave PAW DFT code, each broadened by exp(−x²/s²) with s = 0.15 eV, and counting both spins.", "known_error": "It wasn't checked against measurements. A measured Sommerfeld coefficient is larger than the bare one, by the electrons' coupling to vibrations and spins.", "at_the_fermi_level_per_ev_and_atom": 0.49}, "run_times": ["r²SCAN ground state and Kubo–Greenwood sums in our DFT code (100 atoms): 125 s on 16 vCPUs (AMD EPYC)."]}